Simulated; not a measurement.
{"formula": "Zn5SeS4", "space_group": "I-4m2", "property": "dielectric response", "method": {"name": "r²SCAN perturbation theory, at 0 K", "program": "dft", "known_error": "In our tests against measurements, in r²SCAN, electronic permittivities of main-group and closed-shell compounds were typically 4% too high (65 crystals), and static ones under 20 were 4% off (85, mostly measured at room temperature)."}, "notes": ["The indices and the reflectance, at normal incidence, hold well below the gap and above the vibrations, and the polarisability is by Clausius and Mossotti's relation.", "Tensors have x along a and y in the plane of a and b, and a Born tensor is that of the atom at its site's listed position, with a row for each direction of the field. An element's sites are numbered in the structure's order.", "The listed frequencies are harmonic, at Γ and transverse, with each degenerate set given once. Stability away from Γ wasn't calculated.", "The static permittivity is for a cell that keeps its shape, so it leaves out any part from a piezoelectric strain.", "The remaining notes are on the crystal's structure and ground state.", "The gap in r²SCAN is typically 20 to 30% too narrow, by our tests."], "caution": "Some of these results are doubtful; see the notes after them.", "structure": {"cell": {"a": 3.851, "c": 27.201}, "sites": [["Zn", "2a", 0, 0, 0], ["Zn", "4e", 0, 0, 0.1957], ["Zn", "4e", 0, 0, 0.4022], ["Se", "2c", 0, 0.5, 0.25], ["S", "4f", 0, 0.5, 0.0489], ["S", "4f", 0, 0.5, 0.6468]], "relaxed_in": "r²SCAN", "starting_structure": "a calculated one from the Materials Project"}, "values": {"static_permittivity": 8.73, "electronic_permittivity": 5.61, "ionic_permittivity": 3.12, "refractive_index": 2.37, "principal_refractive_indices": [2.369, 2.369, 2.369], "birefringence": 0.0, "reflectance_below_the_gap": 0.165, "electronic_polarisability_Å3_per_formula_unit": 29.2, "static_permittivity_tensor": [[8.73, 0, 0], [0, 8.73, 0], [0, 0, 8.73]], "electronic_permittivity_tensor": [[5.61, 0, 0], [0, 5.61, 0], [0, 0, 5.61]], "born_charges_e": [{"site": "Zn1", "mean": 2.03, "tensor": [[2.02, 0, 0], [0, 2.02, 0], [0, 0, 2.04]]}, {"site": "Zn2", "mean": 1.97, "tensor": [[1.95, 0, 0], [0, 2.0, 0], [0, 0, 1.96]]}, {"site": "Zn3", "mean": 2.03, "tensor": [[2.03, 0, 0], [0, 2.01, 0], [0, 0, 2.04]]}, {"site": "Se", "mean": -1.84, "tensor": [[-1.81, 0, 0], [0, -1.81, 0], [0, 0, -1.89]]}, {"site": "S1", "mean": -2.03, "tensor": [[-2.02, 0, 0], [0, -2.03, 0], [0, 0, -2.04]]}, {"site": "S2", "mean": -2.06, "tensor": [[-2.07, 0, 0], [0, -2.07, 0], [0, 0, -2.02]]}], "infrared_active_frequencies_cm-1": [62, 68, 85, 92, 109, 191, 216, 235, 273, 282, 283, 294, 304, 329], "permittivity_that_each_adds": [0.0, 0.0, 0.0, 0.0, 0.0, 0.02, 0.47, 0.46, 1.57, 0.0, 0.55, 0.03, 0.0, 0.0], "other_optical_frequencies_cm-1": [118, 198, 324, 333], "highest_polar_longitudinal_frequency_cm-1": 335}, "ground_state": {"method": "r²SCAN", "program": "dft", "energy_above_hull_meV_per_atom": 6, "magnetic_order": "none"}, "notes_on_the_results": {"notes": ["The k-mesh may be coarse for the vibrations. It wasn't refined further, since a small error in their forces would change the static permittivity by under 4%.", "Of the 3.12 that the ions add to the mean permittivity, 1.57 comes from the vibration at 273 cm⁻¹ (kinetic energy 69% S and 30% Zn), 0.55 from that at 283 cm⁻¹ (68% S and 25% Zn) and 0.47 from that at 216 cm⁻¹ (52% Se and 48% Zn). The polar vibrations' mean frequency, weighted by what each adds and taken over inverse squares, is 257 cm⁻¹.", "The lowest optical vibration's kinetic energy is 64% Zn, 24% Se and 12% S, and the highest one's 74% S and 26% Zn."]}, "run_times": {"this_property": ["r²SCAN DFPT Γ-point phonons, permittivity and Born charges with their ground state (10 atoms, 81 k-points, 81-point k-mesh for the density and further k-points of its own for the field's response): 33 s on 16 vCPUs (AMD EPYC)."]}}